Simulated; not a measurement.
{"material": "amorphous C₅₂Si₂₄N₁₄O₁₀ at 2.413 g/cm³", "nominal_atomic_percent": {"C": 52.0, "N": 14.0, "O": 10.0, "Si": 24.0}, "how_its_cells_were_made": "Learned potentials (NEPs) cooled 6 melts of about 100 atoms (starting temperature 4300 to 4900 K) at 9.7 to 170 K/ps, at the stated density. Of several coolings of each, the amorphous one of lowest energy was annealed by the learned potential PET-MAD. The amorphous ones were 6 from NEP89. VASP, in r²SCAN+rVV10 without spin, then relaxed each glass's atoms at 0 K. Springs hindered gas molecules from forming while it was hot, and O from bonding to C or H. The density is an input. So fast a quench leaves far more dangling bonds than a real film has, and the composition may really crystallise or unmix.", "cell": "Number 1 of 6. One cell's values scatter about the glass's.", "atoms_in_the_cell": {"C": 52, "N": 14, "O": 10, "Si": 24}, "structure": {"method": "A learned potential's quench, last relaxed in r²SCAN+rVV10 by our DFT code.", "cubic_cell_side_angstrom": 10.442, "positions_angstrom": {"C": [[2.47, 1.9, 2.03], [8.67, 4.84, 6.72], [7.44, 4.57, 3.71], [7.94, 2.8, 5.42], [0.58, 5.33, 2.44], [3.67, 8.83, 5.84], [7.51, 1.51, 5.59], [7.67, 3.24, 4.07], [4.61, 1.54, 0.56], [10.05, 7.38, 1.25], [9.29, 3.49, 9.16], [4.05, 6.83, 9.36], [5.05, 3.46, 9.4], [1.35, 4.15, 1.95], [9.22, 1.22, 7.94], [8.41, 2.67, 7.95], [3.74, 5.65, 10.06], [6.63, 0.66, 5.68], [3.32, 3.57, 0.56], [0.66, 6.47, 1.51], [1.34, 10.36, 1.79], [4.81, 7.07, 8.23], [5.77, 10.17, 6.13], [10.39, 8.72, 1.12], [6.45, 1.65, 9.36], [6.92, 0.5, 9.88], [1.3, 9.07, 1.27], [8.32, 7.29, 6.12], [4.12, 4.25, 10.03], [5.79, 4.93, 7.63], [4.02, 0.38, 4.45], [6.99, 2.66, 8.45], [2.23, 8.16, 0.77], [3.02, 10.28, 3.58], [10.42, 1.93, 1.89], [2.39, 0.52, 2.53], [3.52, 2.3, 1.13], [8.35, 5.84, 5.73], [1.21, 2.68, 2.1], [1.87, 6.82, 0.87], [5.99, 6.27, 7.91], [2.37, 4.46, 1.06], [7.19, 9.11, 8.07], [7.74, 5.72, 4.47], [2.69, 5.73, 0.54], [9.57, 9.94, 1.17], [6.11, 3.73, 8.42], [8.41, 3.49, 6.6], [4.5, 9.87, 5.42], [0.08, 0.54, 1.61], [5.22, 2.16, 9.92], [6.09, 9.38, 7.25]], "N": [[8.44, 8.76, 3.82], [7.43, 8.03, 1.32], [3.4, 9.56, 8.72], [6.84, 3.2, 1.38], [5.72, 7.88, 3.67], [4.98, 8.94, 0.9], [8.73, 6.67, 9.15], [1.26, 0.33, 6.78], [7.96, 5.29, 0.9], [5.37, 5.99, 2.13], [2.88, 6.93, 3.77], [6.98, 0.38, 2.23], [9.16, 2.51, 1.72], [0.73, 7.91, 4.59]], "O": [[3.54, 1.41, 7.15], [2.35, 2.46, 5.05], [3.01, 4.72, 6.9], [0.86, 3.06, 7.05], [1.6, 1.47, 9.09], [4.81, 5.57, 5.02], [10.21, 1.38, 5.17], [1.03, 5.2, 5.29], [4.8, 3.12, 5.67], [0.63, 5.48, 7.97]], "Si": [[1.21, 6.25, 4.0], [7.29, 7.57, 4.41], [8.48, 6.85, 0.51], [3.82, 1.85, 5.55], [4.38, 8.63, 7.5], [3.68, 8.53, 10.18], [9.59, 8.51, 5.16], [2.5, 0.47, 8.02], [4.58, 6.51, 3.72], [7.59, 7.33, 7.95], [8.39, 3.61, 0.56], [4.54, 4.61, 6.31], [5.78, 0.09, 0.89], [0.2, 2.22, 8.61], [1.16, 1.8, 5.87], [1.41, 4.71, 6.77], [9.46, 5.26, 8.39], [2.46, 8.52, 4.45], [9.93, 0.2, 6.4], [7.56, 2.08, 2.47], [6.68, 4.83, 2.0], [8.38, 10.28, 9.03], [5.83, 7.72, 1.87], [8.12, 9.44, 2.21]]}}, "density": {"method": "It's an input.", "g_per_cm3": 2.41}, "pressure": {"method": "The static pressure at that density, in r²SCAN+rVV10 by our DFT code.", "known_error": "It was within 1.5 GPa of VASP's in 19 films. It depends on the quench, and isn't a prediction of a deposited film's stress.", "gpa": -5.1}, "thermal_conductivity": {"method": "Calculated by the harmonic theory of Allen and Feldman, in r²SCAN+rVV10 without spin, by our plane-wave PAW DFT code. That relaxed the cell's atoms again at its volume, to 0.003 eV/Å, and found its force constants by perturbation theory, at 500 eV and the k-point (¼, ¼, ¼). They were interpolated to 4×4×4 wavevectors. The long-ranged forces of the Born charges are left out in this cell, where the filled and empty levels at that k-point, which may be a defect's, lie within 0.5 eV, and the levels there are smeared by 0.05 eV. A mode's diffusivity sums its couplings to the others by the heat flux, and we gave that sum's delta function a Gaussian's standard deviation of 2 meV, which is four spacings of the lower half of the modes. The modes have Bose–Einstein statistics, and the structure is frozen at every temperature. Anharmonicity, the long free paths of sound waves, any electrons' heat and a film's interfaces are left out.", "known_error": "It failed its check, and can read far too low. For 17 films of silicon nitride, silicon and carbon at room temperature, it gave a median 0.7 of the measured value, and 0.4 to 1.0 for eight in ten. It told them apart no better than one constant does. Hydrogenated silicon came out at a third of the measured value, and a bulk diamond-like carbon at under a tenth. Three carbon films read 0.8 to 1.5 at room temperature, and 0.4 to 0.9 at 100 K.", "cautions": ["Some of these results are doubtful; see the notes after them."], "at_300_k_w_per_m_k": 1.13, "along_x_y_and_z_at_300_k_w_per_m_k": [1.12, 1.47, 0.802], "by_temperature_w_per_m_k": {"100 K": 0.421, "150 K": 0.673, "200 K": 0.871, "250 K": 1.02, "300 K": 1.13, "400 K": 1.28, "500 K": 1.37, "600 K": 1.43}, "notes_on_the_results": {"cautions": ["In this cell, halving or doubling the Gaussian changes the value at 100 K by 14%."]}}, "run_times": ["r²SCAN+rVV10 relaxation, perturbation theory and Allen–Feldman sums in our DFT code (100 atoms): 483 s on 16 vCPUs (AMD EPYC)."]}